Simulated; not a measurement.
{"formula": "LaCo2", "space_group": "P6/mmm", "property": "electric field gradients and quadrupole couplings", "method": {"name": "r²SCAN", "program": "dft", "known_error": "In our tests on 74 crystals, none a known magnet or with a U, 83 quadrupole couplings lay typically 10% from the measured ones, but small ones can be far off, and in four salts with nearly degenerate d orbitals Fe's Mössbauer splittings were mostly 1.6 to 3 times too large."}, "notes": ["The gradients are for atoms at rest. Vzz is the tensor's principal value of largest size. A coupling is the size of eQVzz/h, for the isotope's tabulated quadrupole moment Q (Stone, IAEA, INDC(NDS)-0833, 2021).", "The gradients are those of the magnetic state, whose order, uneven filling of the orbitals or slight distortion can give a site a gradient or an asymmetry that the structure's symmetry forbids. Where it makes a site's atoms differ, the largest is given. An NQR line leaves out the hyperfine field of that order, which would split it.", "The remaining notes are on the crystal's structure and ground state.", "r²SCAN puts the magnetic metals Cr, Fe and Co too low in energy beside many of their compounds, so one that has been made can seem unstable, most of all where that element is among its competing phases.", "r²SCAN can give a metal moments that are too large, or that the real one lacks, and can choose the wrong order."], "caution": "Some of these results are doubtful; see the notes after them.", "structure": {"cell": {"a": 3.971, "c": 4.34}, "sites": [["La", "1a", 0, 0, 0], ["Co", "2d", "1/3", "2/3", 0.5]], "relaxed_in": "r²SCAN", "starting_structure": "a calculated one from the Alexandria database"}, "values": {"sites": {"La": {"Vzz_1e21_V_per_m2": -10.1, "asymmetry": 0.0, "isotope": "139La", "quadrupole_coupling_size_MHz": 50.3, "highest_NQR_line_MHz": 10.8}, "Co": {"Vzz_1e21_V_per_m2": 3.49, "asymmetry": 0.0, "Vzz_axis": "along c", "isotope": "59Co", "quadrupole_coupling_size_MHz": 35.4, "highest_NQR_line_MHz": 7.59}}}, "ground_state": {"method": "r²SCAN", "program": "dft", "energy_above_hull_meV_per_atom": 52, "magnetic_order": "antiferromagnetic"}, "notes_on_the_results": {"notes": ["By Löwdin's projections, Co's d orbitals hold 7.80 electrons, and dxy + dx²−y² − (dxz + dyz)/2 − dz² is −0.01, with z along the axis of Vzz. These counts move charge from anions to cations, so they compare only between sites with like neighbours, and to about 0.03 electron. A positive imbalance makes Vzz more positive, but uneven p orbitals, which aren't counted, often outweigh it.", "At La, a coarser mesh of k-points may change the gradient by up to a quarter, or by 0.04 × 10²¹ V/m² where it is small."]}, "run_times": {"this_property": ["r²SCAN single point with electric field gradients, 2 runs (6 atoms, spin-polarised): 30 s (2,048 k-points) and 47 s (4,410 k-points) on 16 vCPUs (AMD EPYC).", "r²SCAN single point (6 atoms, 882 k-points, spin-polarised): 57 s on 4 vCPUs (AMD EPYC).", "Together these used 24 vCPU-minutes."]}}